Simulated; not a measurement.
{"formula": "Sr4Ca2Bi5", "space_group": "Ibam", "property": "relaxed structure and formation energy", "method": {"name": "r²SCAN+rVV10", "program": "dft"}, "notes": ["A learned potential took the relaxation's first steps, and DFT finished it. No distortion of lower symmetry was looked for, except any that an order of spins or orbitals brings, so the crystal may be unstable against one.", "The hull is built from a list of measured and predicted phases of these elements, in the same method. Most of those were relaxed by a learned potential and then loosely by DFT, which in a few left the potential's cell as it was.", "Without spin–orbit coupling, which lowers free atoms of Tl, Pb, Bi and Po, the cohesive energy is too high.", "The states at the Fermi level are averaged over about 0.1 eV.", "A label such as Sr1 counts that element's sites, in the structure's order.", "The formation energy is relative to fcc Sr (ferromagnetic in r²SCAN+rVV10, unlike the real metal; the moments lower that metal by about 8 meV per Sr atom), fcc Ca and rhombohedral Bi.", "Our list of phases has no other structure of this formula, so none was compared."], "values": {"formation_energy_eV_per_atom": -1.012, "energy_above_hull_meV_per_atom": 62, "cohesive_energy_eV_per_atom": 3.28, "band_gap_eV": 0.0, "states_at_fermi_level_per_eV_per_atom": 0.34, "unenhanced_sommerfeld_coefficient_mJ_per_K2_per_mol_of_atoms": 0.8, "density_g_per_cm3": 6.43, "volume_Å3_per_atom": 34.63, "magnetic_order": "none", "formation_energy_with_spin_orbit_eV_per_atom": -1.019, "band_gap_with_spin_orbit_eV": 0.0, "states_at_fermi_level_with_spin_orbit_per_eV_per_atom": 0.31, "dimensions_of_bonding": 3, "is_polar": false, "nearest_neighbours_Å": {"Sr–Bi": 3.21, "Ca–Bi": 3.23}, "neighbours": {"Sr1": "7 Bi at 3.28 to 3.85 Å, 2 Ca at 3.99 Å and 5 Sr (2 at 4.18, 2 at 4.25 and 1 at 4.34 Å)", "Sr2": "7 Bi at 3.21 to 3.83 Å", "Ca": "6 Bi (2 at 3.23, 2 at 3.34 and 2 at 3.50 Å), 2 Ca at 3.45 Å and 2 Sr at 3.99 Å", "Bi1": "8 Sr (4 at 3.38 and 4 at 3.83 Å) and 2 Bi at 3.45 Å", "Bi2": "5 Sr at 3.21 to 3.83 Å, 2 Ca at 3.23 Å and 2 Bi at 3.80 Å", "Bi3": "4 Ca (2 at 3.34 and 2 at 3.50 Å) and 5 Sr (2 at 3.39, 2 at 3.76 and 1 at 3.85 Å)"}, "lowest_mixture_of_other_formulas": [{"formula": "Sr2Ca3Bi4", "space_group": "P2_1/c", "share_of_atoms": 0.545, "formation_energy_eV_per_atom": -1.075, "structure_is_from": "Alexandria"}, {"formula": "Sr11Bi10", "space_group": "I4/mmm", "share_of_atoms": 0.364, "formation_energy_eV_per_atom": -1.06, "structure_is_from": "the Materials Project"}, {"formula": "Sr4Bi3", "space_group": "Pbam", "share_of_atoms": 0.091, "formation_energy_eV_per_atom": -1.121, "structure_is_by_analogy": true}], "energy_above_that_mixture_meV_per_atom": 62}, "structure": {"cell": {"a": 9.972, "b": 22.169, "c": 6.893}, "sites": [["Sr", "8j", 0.119, 0.1446, 0], ["Sr", "8j", 0.2338, 0.4462, 0], ["Ca", "8g", 0, 0.2979, 0.25], ["Bi", "4a", 0, 0, 0.25], ["Bi", "8j", 0.0804, 0.5844, 0], ["Bi", "8j", 0.1947, 0.7969, 0]], "relaxed_in": "r²SCAN+rVV10", "before_relaxation": {"source": "a calculated one from the Alexandria database", "space_group": "Ibam", "cell": {"a": 10.089, "b": 22.398, "c": 6.966}, "sites": [["Sr", "8j", 0.1193, 0.1455, 0], ["Sr", "8j", 0.233, 0.4454, 0], ["Ca", "8g", 0, 0.2987, 0.25], ["Bi", "4a", 0, 0, 0.25], ["Bi", "8j", 0.082, 0.5837, 0], ["Bi", "8j", 0.1956, 0.796, 0]]}}, "notes_on_the_results": {"notes": ["The values with spin–orbit coupling rest on a further run, with no atom moved. All the others leave it out. The coupling's change in the states at the Fermi level is only rough, above all near a band's edge, since its tetrahedra aren't corrected for the bands' curvature. The states vary steeply with energy near the Fermi level, so their average can be far from the density at that level itself.", "The Sr₄Bi₃ in the mixture lies 22 meV per atom below a measured form, which is in space group I-43d (COD 4344124).", "No lower state came from starting with parallel or opposed spins."], "on_the_method": {"known_error": "On compounds with a large volume per atom in our tests, it missed measured formation enthalpies by 0.06 eV per atom and volumes by 1.7% on average. Its competing phases and elements may have used any of our builds. Put on one zero, their energies agreed within 0.13 meV per atom in nine of ten, but about one magnetic run in fifty ended in another state."}}, "run_times": {"relaxation_and_ground_state": ["The learned potential PET-MAD, first guess at the structure, which DFT may not use (22 atoms): 14 s on 4 vCPUs (Intel Xeon).", "r²SCAN+rVV10 single point, 11 runs: from 15 s (22 atoms, 72 k-points, light settings) to 1.7 min (44 atoms, 36 k-points, spin-polarised, light settings) on 16 vCPUs (Intel Xeon), summing to 6.7 min.", "r²SCAN+rVV10 relaxation (22 atoms, 48 k-points, 7 steps): 38 s on 16 vCPUs (Intel Xeon).", "r²SCAN+rVV10 single point with band energies (22 atoms, 64 k-points, bands at 78 k-points): 70 s on 16 vCPUs (Intel Xeon).", "r²SCAN+rVV10 single point with density of states (22 atoms, 36 k-points, 288-point k-mesh for the density of states): 44 s on 16 vCPUs (Intel Xeon).", "r²SCAN+rVV10+SOC single point with density of states (22 atoms, 36 k-points, 288-point k-mesh for the density of states): 1.9 min on 16 vCPUs (Intel Xeon).", "Together these used 3.0 vCPU-hours."]}}